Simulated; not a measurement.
{"material": "Si₀.₃₄₃₇₅Ge₀.₆₅₆₂₅/Si₀.₉₀₆₂₅Sn₀.₀₉₃₇₅ on Ge(001)", "family": "junctions of silicon, germanium and tin", "design": {"substrate": "Ge", "face": "001", "first": "Si0.34375Ge0.65625", "second": "Si0.90625Sn0.09375"}, "junction": "Si₀.₃₄₃₇₅Ge₀.₆₅₆₂₅/Si₀.₉₀₆₂₅Sn₀.₀₉₃₇₅ on Ge(001)", "substrate": "Ge", "face": "001", "method": "VASP 6.6.1, with our DFT code for larger cells. Each layer is strained to the substrate's lattice and relaxed in r²SCAN+rVV10. Its band edges are HSE06's, plus the shift that spin–orbit coupling gives the valence edge in r²SCAN. A superlattice of the two, relaxed in r²SCAN, lines them up. An alloy's conduction edge is the centre of its lowest unfolded valley. An alloy's valence edge comes from the centre of its cell's three top levels, split again by the standard three-band formula, with its parents' calculated splitting under this strain and the cell's own strength of spin–orbit coupling. For both layers, our DFT code then relaxed the small cell and several random ones of 256 atoms in r²SCAN+rVV10, under the same strain, and calculated their levels in HSE06. The random cells' mean edges take the place of the small cell's. They are lined up with that cell by the mean potential at their atoms. The two programs' energies are matched at the small cell's highest filled and lowest empty levels, and our DFT code's unfolded weights are scaled to match VASP's in the small cell. The superlattice, the spin–orbit shift and the structures that are shown are the small cell's. In each random cell, the top levels that the strain leaves within 0.1 eV of the highest are averaged and split again, and a valley's centre leaves out levels over 1 eV above its median.", "check_against_measurements": {"summary": "Against 19 measured junctions on (001), the barrier for holes missed by 0.10 eV on average, which passed narrowly. Most were measured by only one laboratory each, 17 have pure silicon as one side, and only three differ in tin, by up to 10%. The four barriers for electrons all join silicon to alloys with at most 35% germanium, so those in germanium-rich or tin alloys are unchecked, as are junctions of germanium with its tin alloys, the (110) face and the gaps.", "properties": {"barrier for holes": {"bar": "met", "least_change_taken_as_resolved": "0.2 eV"}, "barrier for electrons": {"bar": "missed, with only four measured junctions against the six needed, though those were 0.05 eV off on average", "least_change_taken_as_resolved": "0.2 eV"}}}, "limits": "The atoms are at rest and the interfaces abrupt. Each layer is taken as coherent and uniform, whether or not it could be grown so. This method's gaps are mostly too small, by up to about 0.3 eV in cubic III–V compounds, 0.5 in cubic II–VI ones and 0.9 in ZnO, so it can close a narrow gap that is really open. The random cells' standard errors are only from the scatter between them, and their edges aren't known to have converged with their size. A widely spread valley's centre is only a rough stand-in for a band edge, since real states lie below it. It depends a little on how the two programs' energies are matched, and on how far up its levels are counted. Alloys of very unlike anions can have partly localised states above their valence edge. The check against measurements was made without the larger cells, so it doesn't test that step.", "definition": "A barrier is the step in energy that a carrier meets in passing from the first layer into the second, as the mean of the superlattice's two interfaces. For electrons it is the second layer's conduction edge less the first's, and for holes the first layer's valence edge less the second's.", "barriers_eV": {"HSE06": {"electrons": -0.374, "holes": 0.265}, "HSE06 with spin–orbit coupling": {"electrons": -0.374, "holes": 0.284}}, "alignment_as_calculated": "of type II, with electrons in the second layer and holes in the first, whose edges lie 0.38 eV apart", "first_layer": {"material": "Si0.34375Ge0.65625", "cell": "one special quasirandom structure of 32 atoms, and 4 random cells of 256 for its edges", "unstrained_a_by_Vegards_law_A": 5.575, "mean_strain_in_plane_percent": 1.35, "strain_along_growth_axis_percent": -1.18, "mean_tensile_stress_in_plane_GPa": 2.2, "mean_bond_lengths_A": {"Ge–Ge": 2.452, "Si–Ge": 2.415, "Si–Si": 2.376}, "band_gap_eV": {"HSE06": 0.786, "HSE06 with spin–orbit coupling": 0.752}, "standard_errors_of_the_random_cells_mean_eV": {"valence_edge": 0.002, "conduction_edge": 0.001, "gap": 0.002}, "HSE06_valleys_above_conduction_edge_eV": {"Δ": [0.22, 0.22, 0.0], "X": [0.37, 0.37, 0.18], "L": [0.26, 0.26, 0.26, 0.26], "Γ": [0.89]}, "splitting_of_top_two_valence_bands_from_its_parents_under_this_strain_eV": 0.14, "small_cells_own_highest_level_above_the_valence_edge_eV": -0.005, "structure_before_relaxing": {"cell_A": [[7.99, 0.0, 0.0], [0.0, 7.99, 0.0], [0.0, 0.0, 11.011]], "symbols": ["Ge", "Ge", "Ge", "Si", "Si", "Ge", "Ge", "Ge", "Ge", "Ge", "Si", "Ge", "Si", "Si", "Si", "Ge", "Ge", "Ge", "Ge", "Ge", "Si", "Si", "Ge", "Ge", "Ge", "Si", "Si", "Ge", "Ge", "Ge", "Si", "Ge"], "positions_A": [[0.0, 0.0, 0.688], [1.998, 0.0, 2.065], [1.998, 1.998, 3.441], [0.0, 1.998, 4.817], [0.0, 0.0, 6.194], [1.998, 0.0, 7.57], [1.998, 1.998, 8.946], [0.0, 1.998, 10.323], [0.0, 3.995, 0.688], [1.998, 3.995, 2.065], [1.998, 5.993, 3.441], [0.0, 5.993, 4.817], [0.0, 3.995, 6.194], [1.998, 3.995, 7.57], [1.998, 5.993, 8.946], [0.0, 5.993, 10.323], [3.995, 0.0, 0.688], [5.993, 0.0, 2.065], [5.993, 1.998, 3.441], [3.995, 1.998, 4.817], [3.995, 0.0, 6.194], [5.993, 0.0, 7.57], [5.993, 1.998, 8.946], [3.995, 1.998, 10.323], [3.995, 3.995, 0.688], [5.993, 3.995, 2.065], [5.993, 5.993, 3.441], [3.995, 5.993, 4.817], [3.995, 3.995, 6.194], [5.993, 3.995, 7.57], [5.993, 5.993, 8.946], [3.995, 5.993, 10.323]]}, "structure_after_relaxing": {"cell_A": [[7.99, 0.0, 0.0], [0.0, 7.99, 0.0], [0.0, 0.0, 11.018]], "symbols": ["Ge", "Ge", "Ge", "Si", "Si", "Ge", "Ge", "Ge", "Ge", "Ge", "Si", "Ge", "Si", "Si", "Si", "Ge", "Ge", "Ge", "Ge", "Ge", "Si", "Si", "Ge", "Ge", "Ge", "Si", "Si", "Ge", "Ge", "Ge", "Si", "Ge"], "positions_A": [[0.004, -0.017, 0.681], [1.989, -0.03, 2.094], [1.968, 1.989, 3.489], [-0.003, 2.0, 4.881], [-0.028, 0.01, 6.192], [1.994, -0.026, 7.542], [1.993, 2.025, 8.922], [-0.005, 1.999, 10.332], [-0.031, 4.015, 0.706], [1.994, 4.023, 2.1], [1.993, 5.999, 3.468], [-0.003, 5.989, 4.826], [0.025, 3.984, 6.198], [1.967, 4.021, 7.563], [1.989, 5.968, 8.911], [-0.005, 5.992, 10.27], [3.991, -0.014, 0.687], [6.001, -0.028, 2.093], [6.024, 2.025, 3.468], [4.0, 1.974, 4.861], [4.024, -0.016, 6.212], [5.997, -0.027, 7.54], [5.996, 1.967, 8.914], [3.999, 2.003, 10.327], [4.026, 4.01, 0.712], [5.997, 4.023, 2.1], [5.998, 5.968, 3.447], [4.0, 6.016, 4.803], [3.968, 4.011, 6.219], [6.023, 4.021, 7.562], [6.0, 6.02, 8.905], [3.999, 5.988, 10.265]]}}, "second_layer": {"material": "Si0.90625Sn0.09375", "cell": "one special quasirandom structure of 32 atoms, and 4 random cells of 256 for its edges", "unstrained_a_by_Vegards_law_A": 5.535, "mean_strain_in_plane_percent": 2.08, "strain_along_growth_axis_percent": -1.71, "mean_tensile_stress_in_plane_GPa": 3.4, "mean_bond_lengths_A": {"Si–Si": 2.389, "Si–Sn": 2.546, "Sn–Sn": 2.707}, "band_gap_eV": {"HSE06": 0.678, "HSE06 with spin–orbit coupling": 0.662}, "standard_errors_of_the_random_cells_mean_eV": {"valence_edge": 0.007, "conduction_edge": 0.001, "gap": 0.007}, "HSE06_valleys_above_conduction_edge_eV": {"Δ": [0.33, 0.33, 0.0], "X": [0.44, 0.44, 0.16], "L": [0.89, 0.89, 0.89, 0.89], "Γ": [2.02]}, "splitting_of_top_two_valence_bands_from_its_parents_under_this_strain_eV": 0.226, "small_cells_own_highest_level_above_the_valence_edge_eV": 0.004, "structure_before_relaxing": {"cell_A": [[7.99, 0.0, 0.0], [0.0, 7.99, 0.0], [0.0, 0.0, 10.858]], "symbols": ["Si", "Si", "Si", "Si", "Si", "Si", "Si", "Si", "Si", "Si", "Si", "Si", "Si", "Si", "Si", "Si", "Si", "Si", "Si", "Si", "Si", "Si", "Sn", "Si", "Si", "Si", "Si", "Si", "Si", "Sn", "Si", "Sn"], "positions_A": [[0.0, 0.0, 0.679], [1.998, 0.0, 2.036], [1.998, 1.998, 3.393], [0.0, 1.998, 4.75], [0.0, 0.0, 6.108], [1.998, 0.0, 7.465], [1.998, 1.998, 8.822], [0.0, 1.998, 10.179], [0.0, 3.995, 0.679], [1.998, 3.995, 2.036], [1.998, 5.993, 3.393], [0.0, 5.993, 4.75], [0.0, 3.995, 6.108], [1.998, 3.995, 7.465], [1.998, 5.993, 8.822], [0.0, 5.993, 10.179], [3.995, 0.0, 0.679], [5.993, 0.0, 2.036], [5.993, 1.998, 3.393], [3.995, 1.998, 4.75], [3.995, 0.0, 6.108], [5.993, 0.0, 7.465], [5.993, 1.998, 8.822], [3.995, 1.998, 10.179], [3.995, 3.995, 0.679], [5.993, 3.995, 2.036], [5.993, 5.993, 3.393], [3.995, 5.993, 4.75], [3.995, 3.995, 6.108], [5.993, 3.995, 7.465], [5.993, 5.993, 8.822], [3.995, 5.993, 10.179]]}, "structure_after_relaxing": {"cell_A": [[7.99, 0.0, 0.0], [0.0, 7.99, 0.0], [0.0, 0.0, 10.881]], "symbols": ["Si", "Si", "Si", "Si", "Si", "Si", "Si", "Si", "Si", "Si", "Si", "Si", "Si", "Si", "Si", "Si", "Si", "Si", "Si", "Si", "Si", "Si", "Sn", "Si", "Si", "Si", "Si", "Si", "Si", "Sn", "Si", "Sn"], "positions_A": [[0.044, -0.006, 0.734], [1.983, -0.002, 2.097], [1.979, 1.977, 3.401], [0.02, 1.978, 4.728], [0.022, -0.001, 6.062], [1.977, 0.01, 7.453], [1.989, 1.993, 8.848], [0.131, 1.988, 10.323], [0.022, 4.013, 0.709], [1.982, 3.997, 2.095], [1.997, 6.01, 3.376], [0.038, 6.003, 4.704], [0.132, 3.986, 5.971], [1.972, 3.979, 7.447], [1.885, 5.992, 8.74], [0.032, 6.02, 10.222], [3.959, 0.096, 0.83], [6.01, 0.021, 2.073], [6.011, 1.998, 3.428], [3.973, 1.978, 4.735], [3.976, -0.025, 6.092], [6.016, -0.083, 7.354], [5.986, 1.889, 8.948], [3.852, 1.984, 10.332], [3.974, 3.904, 0.803], [6.008, 3.973, 2.068], [5.991, 5.989, 3.398], [3.955, 6.002, 4.709], [3.857, 4.005, 6.003], [6.008, 4.082, 7.36], [6.122, 6.118, 8.836], [3.981, 6.013, 10.218]]}}, "superlattice_before_relaxing": {"cell_A": [[7.99, 0.0, 0.0], [0.0, 7.99, 0.0], [0.0, 0.0, 32.848]], "symbols": ["Ge", "Ge", "Ge", "Si", "Si", "Ge", "Ge", "Ge", "Ge", "Ge", "Si", "Ge", "Si", "Si", "Si", "Ge", "Ge", "Ge", "Ge", "Ge", "Si", "Si", "Ge", "Ge", "Ge", "Si", "Si", "Ge", "Ge", "Ge", "Si", "Ge", "Ge", "Ge", "Ge", "Si", "Ge", "Ge", "Si", "Ge", "Ge", "Ge", "Ge", "Ge", "Ge", "Si", "Si", "Ge", "Si", "Si", "Si", "Si", "Si", "Si", "Si", "Si", "Si", "Si", "Si", "Si", "Si", "Si", "Si", "Si", "Si", "Si", "Si", "Si", "Si", "Si", "Sn", "Si", "Si", "Si", "Si", "Si", "Si", "Sn", "Si", "Sn", "Si", "Si", "Si", "Si", "Si", "Si", "Si", "Si", "Si", "Si", "Si", "Si", "Si", "Si", "Si", "Si"], "positions_A": [[0.004, 7.973, 0.681], [1.989, 7.961, 2.094], [1.968, 1.989, 3.489], [7.987, 2.0, 4.881], [7.962, 0.01, 6.192], [1.994, 7.964, 7.542], [1.993, 2.025, 8.922], [7.985, 1.999, 10.332], [7.959, 4.015, 0.706], [1.994, 4.023, 2.1], [1.993, 5.999, 3.468], [7.987, 5.989, 4.826], [0.025, 3.984, 6.198], [1.967, 4.021, 7.563], [1.989, 5.968, 8.911], [7.986, 5.992, 10.27], [3.991, 7.977, 0.687], [6.001, 7.962, 2.093], [6.024, 2.025, 3.468], [4.0, 1.974, 4.861], [4.024, 7.974, 6.212], [5.997, 7.963, 7.54], [5.996, 1.967, 8.914], [3.999, 2.003, 10.327], [4.026, 4.01, 0.712], [5.997, 4.023, 2.1], [5.998, 5.968, 3.447], [4.0, 6.016, 4.803], [3.968, 4.011, 6.219], [6.023, 4.021, 7.562], [6.0, 6.02, 8.905], [3.999, 5.988, 10.265], [0.004, 7.973, 11.699], [1.989, 7.961, 13.112], [1.968, 1.989, 14.507], [7.987, 2.0, 15.899], [7.959, 4.015, 11.724], [1.994, 4.023, 13.119], [1.993, 5.999, 14.486], [7.987, 5.989, 15.844], [3.991, 7.977, 11.705], [6.001, 7.962, 13.111], [6.024, 2.025, 14.486], [4.0, 1.974, 15.879], [4.026, 4.01, 11.73], [5.997, 4.023, 13.118], [5.998, 5.968, 14.465], [4.0, 6.016, 15.821], [0.044, 7.984, 17.261], [1.983, 7.989, 18.624], [1.979, 1.977, 19.928], [0.02, 1.978, 21.255], [0.022, 7.989, 22.589], [1.977, 0.01, 23.98], [1.989, 1.993, 25.375], [0.131, 1.988, 26.85], [0.022, 4.013, 17.236], [1.982, 3.997, 18.622], [1.997, 6.01, 19.903], [0.038, 6.003, 21.231], [0.132, 3.986, 22.498], [1.972, 3.979, 23.974], [1.885, 5.992, 25.267], [0.032, 6.02, 26.749], [3.959, 0.096, 17.357], [6.01, 0.021, 18.6], [6.011, 1.998, 19.955], [3.973, 1.978, 21.262], [3.976, 7.965, 22.619], [6.016, 7.907, 23.881], [5.986, 1.889, 25.475], [3.852, 1.984, 26.859], [3.974, 3.904, 17.33], [6.008, 3.973, 18.595], [5.991, 5.989, 19.925], [3.955, 6.002, 21.236], [3.857, 4.005, 22.53], [6.008, 4.082, 23.887], [6.122, 6.118, 25.363], [3.981, 6.013, 26.745], [0.044, 7.984, 28.142], [1.983, 7.989, 29.505], [1.979, 1.977, 30.809], [0.02, 1.978, 32.136], [0.022, 4.013, 28.117], [1.982, 3.997, 29.503], [1.997, 6.01, 30.784], [0.038, 6.003, 32.112], [3.959, 0.096, 28.238], [6.01, 0.021, 29.481], [6.011, 1.998, 30.836], [3.973, 1.978, 32.143], [3.974, 3.904, 28.211], [6.008, 3.973, 29.476], [5.991, 5.989, 30.806], [3.955, 6.002, 32.117]]}, "superlattice_after_relaxing": {"cell_A": [[7.99, 0.0, 0.0], [0.0, 7.99, 0.0], [0.0, 0.0, 32.848]], "symbols": ["Ge", "Ge", "Ge", "Si", "Si", "Ge", "Ge", "Ge", "Ge", "Ge", "Si", "Ge", "Si", "Si", "Si", "Ge", "Ge", "Ge", "Ge", "Ge", "Si", "Si", "Ge", "Ge", "Ge", "Si", "Si", "Ge", "Ge", "Ge", "Si", "Ge", "Ge", "Ge", "Ge", "Si", "Ge", "Ge", "Si", "Ge", "Ge", "Ge", "Ge", "Ge", "Ge", "Si", "Si", "Ge", "Si", "Si", "Si", "Si", "Si", "Si", "Si", "Si", "Si", "Si", "Si", "Si", "Si", "Si", "Si", "Si", "Si", "Si", "Si", "Si", "Si", "Si", "Sn", "Si", "Si", "Si", "Si", "Si", "Si", "Sn", "Si", "Sn", "Si", "Si", "Si", "Si", "Si", "Si", "Si", "Si", "Si", "Si", "Si", "Si", "Si", "Si", "Si", "Si"], "positions_A": [[-0.013, 7.979, 0.632], [1.989, 7.965, 2.046], [1.966, 1.985, 3.468], [7.989, 2.001, 4.873], [7.962, 0.009, 6.186], [1.992, 7.963, 7.543], [1.991, 2.025, 8.93], [7.987, 1.995, 10.353], [7.953, 4.015, 0.682], [1.997, 4.022, 2.076], [1.997, 6.006, 3.437], [7.989, 5.991, 4.807], [0.027, 3.987, 6.191], [1.965, 4.024, 7.566], [1.987, 5.969, 8.919], [7.987, 5.996, 10.288], [4.007, 7.995, 0.637], [6.001, 7.972, 2.075], [6.025, 2.028, 3.461], [3.997, 1.973, 4.852], [4.023, 7.975, 6.209], [5.998, 7.962, 7.54], [5.997, 1.965, 8.924], [3.997, 2.002, 10.344], [4.033, 3.998, 0.673], [5.994, 4.019, 2.084], [5.994, 5.97, 3.426], [3.998, 6.021, 4.789], [3.966, 4.014, 6.214], [6.024, 4.023, 7.564], [6.001, 6.023, 8.914], [3.997, 5.989, 10.278], [0.009, 7.97, 11.738], [1.996, 7.957, 13.167], [1.972, 2.001, 14.556], [7.974, 2.003, 15.93], [7.959, 4.016, 11.744], [1.993, 4.025, 13.147], [1.997, 5.984, 14.543], [7.978, 5.978, 15.897], [3.986, 7.974, 11.731], [5.994, 7.956, 13.144], [6.02, 2.028, 14.51], [4.013, 2.004, 15.932], [4.026, 4.012, 11.75], [5.997, 4.025, 13.141], [5.994, 5.96, 14.505], [4.008, 5.977, 15.891], [-0.021, 8.008, 17.247], [1.999, 7.991, 18.524], [2.01, 1.96, 19.881], [0.028, 1.969, 21.206], [0.029, 7.995, 22.573], [1.975, 0.013, 23.975], [1.988, 1.991, 25.371], [0.14, 1.985, 26.853], [-0.008, 3.968, 17.278], [1.999, 3.985, 18.588], [1.994, 6.019, 19.852], [0.053, 6.006, 21.223], [0.141, 3.975, 22.473], [1.97, 3.974, 23.966], [1.883, 5.993, 25.256], [0.039, 6.025, 26.746], [4.017, -0.013, 17.26], [5.992, -0.008, 18.611], [5.982, 1.991, 19.941], [3.968, 1.97, 21.263], [3.971, 7.961, 22.617], [6.02, 7.908, 23.872], [5.985, 1.886, 25.479], [3.843, 1.98, 26.863], [4.004, 3.998, 17.293], [5.992, 3.992, 18.62], [5.996, 5.988, 19.953], [3.941, 6.005, 21.222], [3.85, 4.006, 22.52], [6.013, 4.079, 23.874], [6.125, 6.12, 25.358], [3.975, 6.02, 26.744], [0.06, 7.984, 28.156], [1.978, 7.989, 29.576], [1.97, 2.02, 30.855], [-0.012, 2.016, 32.171], [0.028, 4.018, 28.108], [1.979, 4.006, 29.509], [1.999, 5.979, 30.853], [-0.022, 5.982, 32.119], [3.94, 0.098, 28.259], [6.013, 0.028, 29.464], [6.022, 2.006, 30.814], [4.007, 2.013, 32.126], [3.968, 3.905, 28.206], [6.011, 3.975, 29.45], [5.99, 5.991, 30.765], [4.016, 5.986, 32.131]]}, "run_times": ["r²SCAN+rVV10 relaxation of the 32-atom cell in our DFT code, 2 runs (32 atoms): 14 s each on 16 vCPUs (AMD EPYC, Intel Xeon).", "HSE06 levels of the 32-atom cell in our DFT code, 2 runs (32 atoms): 15 to 24 s each on 16 vCPUs (AMD EPYC, Intel Xeon).", "r²SCAN+rVV10 relaxation of a random cell of 256 atoms in our DFT code, 8 runs (256 atoms): 90 to 253 s each on 32 vCPUs (AMD EPYC, Intel Xeon).", "HSE06 levels of a random cell of 256 atoms in our DFT code, 8 runs (256 atoms): 15 to 23 s each on one H200."]}